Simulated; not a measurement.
{"formula": "Pb2ZrTiO6", "space_group": "I4mm", "property": "pair of antisites", "of": {"defect": "Ti and Zr on each other's sites", "charge": 0}, "method": {"name": "r²SCAN supercell, relaxed in a fixed cell", "program": "dft", "known_error": "It wasn't checked against measurement; in seven tests a larger cell changed it by up to 0.34 eV, and may change it by more where the two atoms aren't neighbours or leave their sites."}, "notes": ["Two nearby atoms of unlike elements, from among Pb, Ti and Zr, were exchanged in a supercell of 80 atoms that repeats every 11.4 Å, and all atoms were relaxed in the fixed cell.", "Only the neutral defect was calculated, though in a crystal with a gap a charged one may cost less.", "The values leave out spin–orbit coupling.", "The remaining notes are on the crystal's structure and ground state.", "The gap in r²SCAN is typically 20 to 30% too narrow, by our tests."], "caution": "Some of these results are doubtful; see the notes after them.", "values": {"energy_to_exchange_two_nearby_atoms_eV": -0.06}, "structure": {"cell": {"a": 5.679, "c": 8.428}, "sites": [["Pb", "4b", 0, 0.5, 0], ["Zr", "2a", 0, 0, 0.2235], ["Ti", "2a", 0, 0, 0.7208], ["O", "2a", 0, 0, 0.4527], ["O", "2a", 0, 0, 0.9351], ["O", "8c", 0.2427, 0.2427, 0.6829]], "relaxed_in": "r²SCAN", "starting_structure": "an ordered model of a disordered alloy, made by putting other elements into a structure from the Materials Project or the Crystallography Open Database and relaxing it with the learned potential PET-OMat"}, "ground_state": {"method": "r²SCAN", "program": "dft", "energy_above_hull_meV_per_atom": 31, "magnetic_order": "none"}, "notes_on_the_results": {"notes": ["The cheapest pair is Ti–Zr (4.02 Å), whose exchange takes −0.06 eV. Since that is below zero, the crystal is lower with some atoms exchanged than in this order.", "The mean distance to the atoms that were nearest to each site goes from 1.94 to 2.06 Å with Zr on Ti's site (5 O) and from 2.06 to 1.94 Å with Ti on Zr's site (5 O, which end at 1.74 to 2.02 Å).", "The crystal's gap in r²SCAN is 2.61 eV, and the swap leaves no level deep in it, and no free electrons or holes.", "A learned potential (PET-OMat) gave DFT its first guesses, and found no other low minimum by pushing the atoms around this pair, leaving aside any in which it goes back. Also relaxed: Ti–Zr (4.19 Å), 0.09 eV higher; Ti–Zr (4.24 Å), 0.09 eV higher. Further pairs were relaxed only with that potential, which puts Pb–Ti (3.69 Å), Pb–Zr (3.67 Å), Pb–Zr (3.41 Å) and Pb–Ti (3.39 Å) higher, though it can misrank them.", "The remaining notes are on the crystal's structure and ground state.", "Another structure of this formula, one from the Materials Project in space group P4mm, lies 10 meV per atom below the crystal."]}, "run_times": {"this_property": ["The learned potential PET-OMat, relaxations of a supercell with an antisite pair (80 atoms, 7 defect positions): 54 s on 16 vCPUs (AMD EPYC).", "r²SCAN relaxation in a fixed cell, 4 runs (80 atoms, 2×2×2 k-mesh): from 26 s (6 steps) to 39 s (8 steps) on 16 vCPUs (AMD EPYC), summing to 2.1 min.", "r²SCAN single point, 10 runs (80 atoms): from 22 s to 45 s (both of those: 16 k-points) on 16 vCPUs (AMD EPYC), summing to 5.4 min.", "r²SCAN single point, 2 runs (10 atoms): 6 s (128 k-points) and 6 s (4×4×4 k-mesh) on 4 vCPUs (AMD EPYC).", "Together these used 2.3 vCPU-hours.", "Its runs, timed or not, include those on the perfect crystal."]}}